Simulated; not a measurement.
{"formula": "CuAl3P2Se2", "space_group": "P-4m2", "property": "point defect", "of": {"defect": "P vacancy"}, "method": {"name": "DD-RSH-CAM supercell at one k-point, with the atoms held where r²SCAN left them after a search in PBEsol, and corrected for its size", "program": "VASP 6.6.1, with our DFT code for the band gap and the permittivities, and pydefect 0.10.1 for the correction", "known_error": "Seven anion vacancies' levels were 0.2 eV from measured ones on average."}, "notes": ["Charges from +3 to −3 were calculated, in a supercell of 64 atoms whose images lie 11.0 Å apart. There, at one mean-value k-point, away from Γ, VASP relaxed 19 defect structures with PBEsol, and then, with r²SCAN, the best at each charge that the defect held. A relaxation stops, often at its first step in the second functional, once it is predicted to gain under 4 meV more in the first or 8 meV in the second, and that gain is counted. One that runs out of steps may have up to 50 meV left. The size correction (after Kumagai and Oba) uses a static permittivity of 9.1 to 9.2 by axis.", "The remaining notes are on the crystal's structure and ground state.", "r²SCAN puts Cu's and Ag's filled d levels too high, so such a compound's gap is typically 0.6 to 1.1 eV too narrow, and can close."], "caution": "Some of these results are doubtful; see the notes after them.", "structure": {"cell": {"a": 3.891, "c": 11.126}, "sites": [["Cu", "1a", 0, 0, 0], ["Al", "1d", 0, 0, 0.5], ["Al", "2f", 0.5, 0.5, 0.2558], ["P", "2g", 0, 0.5, 0.3773], ["Se", "2g", 0, 0.5, 0.8731]], "relaxed_in": "r²SCAN", "starting_structure": "a calculated one, made by putting other elements into a structure from the Materials Project or the Crystallography Open Database and relaxing it with the learned potential PET-OMat"}, "values": {"host_band_gap_eV": 2.4, "stable_charges": [1, -1], "further_charges_may_be_stable": true, "transition_levels": [{"charges": "+1/-1", "above_valence_band_eV": 1.32, "below_conduction_band_eV": 1.08}]}, "ground_state": {"method": "r²SCAN", "program": "our DFT code", "energy_above_hull_meV_per_atom": 6, "magnetic_order": "none"}, "notes_on_the_results": {"notes": ["VASP then ran DD-RSH-CAM on five of the defect's structures and on the perfect cell, with the atoms held. Those are the states that were stable in r²SCAN or might become so, and the hybrid hasn't tested any other charge. The valence-band top is the perfect cell's highest level, moved by r²SCAN's step from its k-point to the true top, and the gap of 2.4 eV is DD-RSH-CAM's by our DFT code. DD-RSH-CAM's share of exact exchange falls from 100% at short range to 14% at long range, which is the inverse of the crystal's electronic permittivity, and is half way between at 0.4 Å. In our tests DD-RSH-CAM gives Cu₂O its measured gap, but makes those of CuCl, CuBr and CuI 0.5 to 0.8 eV too wide.", "As the Fermi level rises through the gap, the defect's charge goes from +1 to −1. (+1/−1) lies 1.32 eV above the valence-band top and 1.08 eV below the conduction-band bottom. It takes more than one electron at once (negative U), and there the charge 0 lies 0.12 eV higher.", "Counting from the valence-band top, the study from r²SCAN's energies, in HSE06's gap of 1.9 eV, has (+1/−1) at 1.01 eV. That puts (+1/−1) 0.90 eV below HSE06's conduction-band bottom.", "At a charge of +1, its 4 nearest Al (at first 2.37 Å away) move about 0.05 Å inwards. At a charge of −1, its 4 nearest Al (at first 2.37 Å away) move about 0.3 Å inwards.", "The study in r²SCAN has these doubts, which the hybrid hasn't tested. With the Fermi level at the valence-band top, Se on P's site and a distant vacancy of Se together cost 1.4 eV less, so there this vacancy may turn into such a pair."]}, "run_times": {"this_property": ["Our DFT code, r²SCAN DFPT permittivity and Born charges with their ground state (8 atoms, 128 k-points, further k-points of its own for the field's response): 25 s on 16 vCPUs (AMD EPYC).", "Our DFT code, RPA@r²SCAN dielectric matrix at one q-point with its ground state (8 atoms, 4 k-points, 703 empty bands, 150 eV screening cutoff): 12 s on 16 vCPUs (AMD EPYC).", "Our DFT code, DD-RSH-CAM single point (8 atoms, 147 k-points): 61 s on 16 vCPUs (AMD EPYC).", "Our DFT code, DD-RSH-CAM's screened stand-in single point with band energies (8 atoms, 147 k-points, bands at 3 k-points): 73 s on 16 vCPUs (AMD EPYC).", "Our DFT code, r²SCAN single point (8 atoms, 50 k-points): 7 s on 4 vCPUs (AMD EPYC).", "Our DFT code, HSE06 single point with band energies (8 atoms, 147 k-points, bands at 3 k-points): 71 s on 16 vCPUs (AMD EPYC).", "Our DFT code, r²SCAN single point with band energies (8 atoms, 128 k-points, bands at 4 k-points): 8 s on 4 vCPUs (AMD EPYC).", "Our DFT code, r²SCAN DFPT Γ-point phonons, permittivity and Born charges with their ground state (8 atoms, 128 k-points, further k-points of its own for the field's response): 35 s on 16 vCPUs (AMD EPYC).", "pydefect, finite-size charge corrections, 24 runs: 2 to 3 s each on 4 vCPUs (AMD EPYC), summing to 60 s.", "Its runs, timed or not, include those on the perfect crystal, and the semilocal search for the defect's structures."]}}